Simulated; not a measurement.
{"formula": "Hf6RuRh5", "space_group": "Cmmm", "property": "electric field gradients and quadrupole couplings", "method": {"name": "r²SCAN", "program": "dft", "known_error": "In our tests on 74 crystals, 83 quadrupole couplings of various elements lay typically 10% from the measured ones, and within 25% four times in five, though small ones can be far off."}, "notes": ["The gradients are for atoms at rest. Vzz is the tensor's principal value of largest size. A coupling is the size of eQVzz/h, for the isotope's tabulated quadrupole moment Q (Stone, IAEA, INDC(NDS)-0833, 2021). A site's number counts its element's sites in the structure's order.", "Spin–orbit coupling is left out, which can move the gradients at and beside Hf. In our tests it moved some heavy elements' by next to nothing, and Bi's in Bi₂Se₃ by over half."], "caution": "Some of these results are doubtful; see the notes after them.", "structure": {"cell": {"a": 4.643, "b": 13.933, "c": 6.361}, "sites": [["Hf", "4k", 0, 0, 0.2495], ["Hf", "8n", 0, 0.3339, 0.2495], ["Ru", "2b", 0.5, 0, 0], ["Rh", "2c", 0.5, 0, 0.5], ["Rh", "4i", 0, 0.1646, 0], ["Rh", "4j", 0, 0.1672, 0.5]], "relaxed_in": "r²SCAN", "starting_structure": "a calculated one from the Alexandria database"}, "values": {"sites": {"Hf1": {"Vzz_1e21_V_per_m2": -2.91, "asymmetry": 0.82, "Vzz_axis": "along a", "isotope": "177Hf", "quadrupole_coupling_size_MHz": 237, "highest_NQR_line_MHz": 47.3}, "Hf2": {"Vzz_1e21_V_per_m2": 2.41, "asymmetry": 0.83, "Vzz_axis": "at 36° to its shortest bond (to Rh)", "isotope": "177Hf", "quadrupole_coupling_size_MHz": 197, "highest_NQR_line_MHz": 39.0}, "Ru": {"Vzz_1e21_V_per_m2": -1.44, "asymmetry": 0.31, "isotope": "101Ru", "quadrupole_coupling_size_MHz": 16.1, "highest_NQR_line_MHz": 4.73}, "Rh1": {"Vzz_1e21_V_per_m2": -1.88, "asymmetry": 0.11}, "Rh2": {"Vzz_1e21_V_per_m2": null}, "Rh3": {"Vzz_1e21_V_per_m2": -0.39, "asymmetry": 0.47}}}, "ground_state": {"method": "r²SCAN", "program": "dft", "energy_above_hull_meV_per_atom": 66, "magnetic_order": "none"}, "notes_on_the_results": {"notes": ["In 10²¹ V/m², Vzz comes out as −0.05 (asymmetry 0.35) at Rh2. That isn't given as a value, since it changes much with the k-points.", "At Ru, Rh1 and Rh3, a coarser mesh of k-points may change the gradient by up to a quarter, or by 0.04 × 10²¹ V/m² where it is small.", "Where the asymmetry is near 1, Vzz's sign and axis say little."]}, "run_times": {"this_property": ["r²SCAN single point with electric field gradients (12 atoms, 900 k-points): 43 s on 16 vCPUs (Intel Xeon).", "r²SCAN single point with electric field gradients (12 atoms, 432 k-points): 83 s on 4 vCPUs (Intel Xeon).", "Together these used 17 vCPU-minutes."]}}